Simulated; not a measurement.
{"formula": "CePu2H8", "space_group": "Immm", "property": "band gap", "method": {"name": "HSE06, without phonons or spin–orbit coupling", "program": "dft", "known_error": "In our tests HSE06 closed several narrow gaps, of up to 0.3 eV, and an optical one of 0.75 eV. A zero can also be false where the real crystal has a lower symmetry."}, "notes": ["The remaining notes are on the crystal's structure and ground state.", "r²SCAN leaves the 4f electron of trivalent Ce at the Fermi level, which can make an insulator a metal. A partly filled 4f shell has several states in r²SCAN, and a calculation can end in one that is up to 0.1 eV per atom above the lowest.", "A partly filled 5f shell has several states in r²SCAN, and a calculation can end in one that is up to 0.1 eV per atom above the lowest, with another gap and another ranking of the magnetic orders. In our tests, r²SCAN's volumes for metals with moments on plutonium ran from 6% too small to 10% too large.", "The ground state's moments on plutonium are the spins alone, without the orbital moments that spin–orbit coupling brings. The real moments on plutonium, and their order, may be quite different, and in many such metals they vanish.", "DFT can miss strong correlation in the 5f bands of plutonium, so the real states at the Fermi level may be quite different.", "r²SCAN can give a metal moments that are too large, or that the real one lacks, and can choose the wrong order."], "caution": "Some of these results are doubtful; see the notes after them.", "structure": {"cell": {"a": 3.796, "b": 5.425, "c": 11.376}, "sites": [["Ce", "2a", 0, 0, 0], ["Pu", "4i", 0, 0, 0.3234], ["H", "4h", 0, 0.2194, 0.5], ["H", "4j", 0.5, 0, 0.1672], ["H", "8l", 0, 0.267, 0.16]], "relaxed_in": "r²SCAN", "starting_structure": "a calculated one from the Alexandria database"}, "values": {"band_gap_eV": 0.0}, "ground_state": {"method": "r²SCAN", "program": "dft", "energy_above_hull_meV_per_atom": 2, "band_gap_eV": 0.0, "band_gap_with_spin_orbit_eV": 0.0, "magnetic_order": "antiferromagnetic"}, "notes_on_the_results": {"notes": ["HSE06's state is the lower of two that were found with the d or f orbitals filled differently, by 1 meV per atom.", "The remaining notes are on the crystal's structure and ground state.", "Spin–orbit coupling takes the ground state's density of states at the Fermi level from 0.26 to 0.47 per eV per atom."]}, "run_times": {"this_property": ["HSE06 single point with band energies, 4 runs (22 atoms, 64 k-points, bands at 3 k-points, spin-polarised): 13 to 30 min each on 16 vCPUs (Intel Xeon), summing to 87 min.", "PBEsol+U single point, 3 runs (22 atoms, 18 k-points, spin-polarised): 13 to 59 s each on 4 vCPUs, summing to 1.8 min.", "PBEsol+U search for the lowest filling of the orbitals (22 atoms, 18 k-points, spin-polarised, light settings): 12 min on 4 vCPUs (Intel Xeon).", "Together these used 24 vCPU-hours."]}}